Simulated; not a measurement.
{"formula": "WCo8", "space_group": "I4/mmm", "property": "magnetic ground state among collinear orders", "method": {"name": "r²SCAN", "program": "dft", "known_error": "On metals of V to Ni other than oxides and halides in our tests, it told rightly whether a magnet has a net moment or is an antiferromagnet in 82 of 96, made strong magnets' net moments 14% too large on average, and gave moments to 13 of 22 that have no magnetic order. Its competing phases and elements may have used any of our builds. Put on one zero, their energies agreed within 0.13 meV per atom in nine of ten, but about one magnetic run in fifty ended in another state."}, "notes": ["The moments are spins alone, and a site's is that within a sphere whose radius is about 0.4 of its atom's shortest bond.", "A label such as Co1 counts that element's sites, in the structure's order.", "The values with spin–orbit coupling rest on a further run, with no atom moved and the spins started along c. All the others leave it out.", "Moments that are too large can reverse the polarisation's sign, as they do in iron.", "r²SCAN puts the magnetic metals Cr, Fe and Co too low in energy beside many of their compounds, so one that has been made can seem unstable, most of all where that element is among its competing phases.", "In our tests r²SCAN made most magnetic metals' net moments too large, a few by over half. A weak moment can be several times too large, and even a large one may not be real."], "caution": "Some of these results are doubtful; see the notes after them.", "structure": {"cell": {"a": 7.55, "c": 3.564}, "sites": [["W", "2a", 0, 0, 0], ["Co", "8h", 0.3292, 0.3292, 0], ["Co", "8i", 0.3384, 0, 0]], "relaxed_in": "r²SCAN", "starting_structure": "a calculated one from the Alexandria database"}, "values": {"magnetic_order": "ferromagnetic", "kind_of_order_is_decided_in_this_method": true, "net_moment_μB_per_formula_unit": 12.42, "magnetisation_T": 1.42, "site_moments_μB": {"W": -0.35, "Co1": 1.65, "Co2": 1.77}, "spin_polarisation_at_fermi_level_percent": -33, "with_spin_orbit": {"sizes_of_spin_moments_μB": {"W": 0.35, "Co": {"from": 1.64, "to": 1.78}}, "net_spin_moment_μB_per_formula_unit": 12.41}, "without_it_on_the_same_k_points": {"sizes_of_spin_moments_μB": {"W": 0.36, "Co": {"from": 1.64, "to": 1.78}}, "net_spin_moment_μB_per_formula_unit": 12.42}, "list_of_orders": [{"order": "parallel spins", "energy_meV_per_magnetic_atom": 0}, {"order": "spins opposed in none of the Co2–Co2 pairs at 2.44 Å, half of the Co1–Co1 pairs at 2.46 Å, half of the Co2–Co2 pairs at 2.48 Å and none of the Co1–Co2 pairs at 2.49 Å", "energy_meV_per_magnetic_atom": 108}, {"order": "spins opposed in none of the Co2–Co2 pairs at 2.44 Å, none of the Co1–Co1 pairs at 2.46 Å, all of the Co2–Co2 pairs at 2.48 Å and half of the Co1–Co2 pairs at 2.49 Å", "energy_meV_per_magnetic_atom": 109}, {"order": "spins opposed in all of the Co2–Co2 pairs at 2.44 Å, half of the Co1–Co1 pairs at 2.46 Å, half of the Co2–Co2 pairs at 2.48 Å and none of the Co1–Co2 pairs at 2.49 Å", "energy_meV_per_magnetic_atom": 116}]}, "ground_state": {"method": "r²SCAN", "program": "dft", "energy_above_hull_meV_per_atom": 148}, "notes_on_the_results": {"notes": ["By their coarse meshes of k-points, the list's energies can be several meV off.", "The polarisation is averaged over about 0.1 eV, and is negative since it favours the minority spin.", "The opposed moments on W are too small to count in the order's name, and over 0.5 μB they would make it ferrimagnetic.", "This is the lowest state found from 12 collinear starts. The list's distances and energies, per Co, are from rougher runs with fewer k-points, on the structure relaxed from parallel spins. With the two compared states relaxed and with the full k-points, the best other state (spins opposed in none of the Co2–Co2 pairs at 2.44 Å, none of Co1–Co1 at 2.46 Å, all of Co2–Co2 at 2.48 Å and half of Co1–Co2 at 2.49 Å) lies 91 meV per Co higher. The list leaves out further states, from +111 up."]}}